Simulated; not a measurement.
{"formula": "PbMoO4", "space_group": "I4_1/a", "property": "electric field gradients and quadrupole couplings", "method": {"name": "r²SCAN", "program": "dft", "known_error": "In our tests on 74 crystals, 83 quadrupole couplings of various elements lay typically 10% from the measured ones, and within 25% four times in five, though small ones can be far off."}, "notes": ["The gradients are for atoms at rest. Vzz is the tensor's principal value of largest size. A coupling is the size of eQVzz/h, for the isotope's tabulated quadrupole moment Q (Stone, IAEA, INDC(NDS)-0833, 2021).", "Spin–orbit coupling is left out, which can move the gradients at and beside Pb. In our tests it moved some heavy elements' by next to nothing, and Bi's in Bi₂Se₃ by over half.", "We haven't compared a gradient at Pb with measurement, so the known error doesn't cover it.", "The remaining notes are on the crystal's structure and ground state.", "The gap in r²SCAN is typically 20 to 30% too narrow, by our tests.", "With spin–orbit coupling a gap in r²SCAN is usually too narrow, so it needn't be nearer the real one than the gap without."], "caution": "Some of these results are doubtful; see the notes after them.", "values": {"sites": {"Pb": {"Vzz_1e21_V_per_m2": -3.81, "asymmetry": 0.0}, "Mo": {"Vzz_1e21_V_per_m2": 4.67, "asymmetry": 0.0, "isotope": "95Mo", "quadrupole_coupling_size_MHz": 2.48, "highest_NQR_line_MHz": 0.745}, "O": {"Vzz_1e21_V_per_m2": 2.58, "asymmetry": 0.93, "Vzz_axis": "towards a neighbouring Mo", "isotope": "17O", "quadrupole_coupling_size_MHz": 1.6, "highest_NQR_line_MHz": 0.428}}}, "structure": {"origin_choice": 2, "cell": {"a": 5.455, "c": 12.065}, "sites": [["Pb", "4a", 0, 0.25, 0.125], ["Mo", "4b", 0, 0.25, 0.625], ["O", "16f", 0.1385, 0.0166, 0.7063]], "relaxed_in": "r²SCAN", "starting_structure": "a measured one from the Crystallography Open Database"}, "measured": ["The measured quadrupole coupling of its Mo atoms is 2.03 MHz, for ⁹⁵Mo (quoted by Sen et al., The Journal of Physical Chemistry C, 2025)."], "ground_state": {"method": "r²SCAN", "program": "dft", "energy_above_hull_meV_per_atom": 0, "magnetic_order": "none"}, "notes_on_the_results": {"notes": ["By Löwdin's projections, O's p orbital along the axis of Vzz holds 1.54 electrons, and the two across it 1.65 each on average. These counts move charge from anions to cations, so they compare only between sites with like neighbours, and to about 0.03 electron. In our tests an imbalance of under 0.2 electron followed the gradient poorly.", "Where the asymmetry is near 1, Vzz's sign and axis say little.", "The remaining notes are on the crystal's structure and ground state.", "Learned potentials relaxed some other structures of this formula and put them higher, and DFT didn't calculate them, so one may still be lower."]}, "run_times": {"this_property": ["r²SCAN single point with electric field gradients (12 atoms, 200 k-points): 7 s on 4 vCPUs (AMD EPYC).", "r²SCAN single point (12 atoms, 200 k-points): 11 s on 4 vCPUs (AMD EPYC).", "Together these used 72 vCPU-seconds."]}}